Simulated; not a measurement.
{"formula": "(S8)3(AsI3)", "space_group": "R3m", "property": "band gap", "method": {"name": "HSE06, without phonons or spin–orbit coupling, but for the values that name the coupling", "program": "dft", "known_error": ""}, "notes": ["The change that spin–orbit coupling makes to the gap is from HSE06 made self-consistent with it.", "Coordinates of k are in the reciprocal axes of the conventional cell."], "values": {"band_gap_eV": 2.87, "gap_type": "indirect", "valence_top_at": "zone-boundary point k = (0.5, 0, 0.5)", "conduction_bottom_at": "Γ", "least_direct_gap_eV": 3.23, "least_direct_gap_at": "Γ", "band_gap_with_spin_orbit_eV": 2.9, "least_direct_gap_with_spin_orbit_eV": 3.15}, "measured": ["Measured: band gap 2.31 eV."], "structure": {"cell": {"a": 24.711, "c": 4.311}, "sites": [["As", "3a", 0, 0, 0.0132], ["S", "9b", 0.0919, 0.9081, 0.0921], ["S", "9b", 0.2018, 0.7982, 0.1401], ["S", "18c", 0.039, 0.2135, 0.3276], ["S", "18c", 0.0391, 0.4236, 0.7894], ["S", "18c", 0.1178, 0.3693, 0.3674], ["I", "9b", 0.2797, 0.7203, 0.3998]], "relaxed_in": "r²SCAN+rVV10", "starting_structure": "a measured one from the Crystallography Open Database"}, "ground_state": {"method": "r²SCAN+rVV10", "program": "dft", "energy_above_hull_meV_per_atom": 0, "band_gap_eV": 2.18, "band_gap_with_spin_orbit_eV": 2.2, "magnetic_order": "none"}, "run_times": {"this_property": ["HSE06 single point with band energies (28 atoms, 28 k-points, bands at 2 k-points): 80 s on 32 vCPUs (Intel Xeon).", "HSE06 single point with band energies (28 atoms, 7 k-points, bands at 1 k-point): 48 s on 16 vCPUs (Intel Xeon).", "HSE06+SOC single point with band energies (28 atoms, 7 k-points, bands at 1 k-point): 3.0 min on 32 vCPUs (Intel Xeon).", "Together these used 2.6 vCPU-hours."]}}